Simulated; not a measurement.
{"formula": "SrIn5Ga2", "space_group": "Immm", "property": "Bader charges", "method": {"name": "r²SCAN, with Bader's analysis of the density", "program": "our DFT code", "known_error": "In our tests on over 100 crystals, our DFT code's and VASP's mean charges of an element differed by 0.01 e in the median, and by about 0.3 e at most, in perchlorates, where our DFT code's match a calculation with all the electrons."}, "notes": ["A Bader charge is not an oxidation state: in a salt it's usually smaller, and in an alloy it also counts how the atoms share the space.", "Our own script averages the atoms' charges, and gives any maximum of the density on a bond between two like atoms of a non-metal or metalloid to those atoms.", "Electrons between the atoms, as in an electride, count as an atom's unless the density has a maximum there."], "structure": {"cell": {"a": 4.517, "b": 9.175, "c": 10.106}, "sites": [["Sr", "2a", 0, 0, 0], ["In", "2d", 0.5, 0, 0.5], ["In", "8l", 0, 0.1965, 0.3474], ["Ga", "4j", 0.5, 0, 0.2351]], "relaxed_in": "r²SCAN", "starting_structure": "a calculated one from the Alexandria database"}, "values": {"mean_charges_e": {"Sr": 1.4, "In": -0.09, "Ga": -0.49}, "mean_basin_volumes_Å3": {"Sr": 22.1, "In": 27.7, "Ga": 24.3}}, "ground_state": {"method": "r²SCAN", "program": "our DFT code", "energy_above_hull_meV_per_atom": 83, "magnetic_order": "none"}, "run_times": {"this_property": ["Our DFT code, r²SCAN single point with Bader charges (8 atoms, 432 k-points): 19 s on 4 vCPUs (AMD EPYC)."]}}